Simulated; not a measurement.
{"formula": "Zr4CSe5", "space_group": "C2/m", "property": "electric field gradients and quadrupole couplings", "method": {"name": "r²SCAN", "program": "dft", "known_error": "In our tests on 74 crystals, 83 quadrupole couplings of various elements lay typically 10% from the measured ones, and within 25% four times in five, though small ones can be far off."}, "notes": ["The gradients are for atoms at rest. Vzz is the tensor's principal value of largest size. A coupling is the size of eQVzz/h, for the isotope's tabulated quadrupole moment Q (Stone, IAEA, INDC(NDS)-0833, 2021). A site's number counts its element's sites in the structure's order."], "caution": "Some of these results are doubtful; see the notes after them.", "values": {"sites": {"Zr1": {"Vzz_1e21_V_per_m2": 3.99, "asymmetry": 0.52, "Vzz_axis": "towards a neighbouring C", "isotope": "91Zr", "quadrupole_coupling_size_MHz": 17.0, "highest_NQR_line_MHz": 4.86}, "Zr2": {"Vzz_1e21_V_per_m2": -2.56, "asymmetry": 0.39, "Vzz_axis": "towards a neighbouring Se", "isotope": "91Zr", "quadrupole_coupling_size_MHz": 10.9, "highest_NQR_line_MHz": 3.18}, "C": {"Vzz_1e21_V_per_m2": -0.73, "asymmetry": 0.19}, "Se1": {"Vzz_1e21_V_per_m2": -10.7, "asymmetry": 0.33}, "Se2": {"Vzz_1e21_V_per_m2": 5.2, "asymmetry": 0.02}, "Se3": {"Vzz_1e21_V_per_m2": 1.35, "asymmetry": 0.83}}}, "structure": {"cell": {"a": 16.272, "b": 3.637, "c": 7.445, "beta": 102.38}, "sites": [["Zr", "4i", 0.1474, 0, 0.073], ["Zr", "4i", 0.4993, 0, 0.2192], ["C", "2a", 0, 0, 0], ["Se", "2c", 0, 0, 0.5], ["Se", "4i", 0.33, 0, 0.1794], ["Se", "4i", 0.335, 0, 0.6639]], "relaxed_in": "r²SCAN", "starting_structure": "a calculated one from the Alexandria database"}, "ground_state": {"method": "r²SCAN", "program": "dft", "energy_above_hull_meV_per_atom": 60, "magnetic_order": "none"}, "notes_on_the_results": {"notes": ["At C, Se1, Se2 and Se3, a coarser mesh of k-points may change the gradient by up to a quarter, or by 0.04 × 10²¹ V/m² where it is small.", "Where the asymmetry is near 1, Vzz's sign and axis say little."]}, "run_times": {"this_property": ["r²SCAN single point with electric field gradients, 2 runs (10 atoms): 25 s (972 k-points) and 47 s (2,160 k-points) on 16 vCPUs (AMD EPYC)."]}}